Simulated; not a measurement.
{"formula": "CaYIn", "space_group": "P6_3/mmc", "property": "electric field gradients and quadrupole couplings", "method": {"name": "r²SCAN", "program": "dft", "known_error": "In our tests on 74 crystals, 83 quadrupole couplings of various elements lay typically 10% from the measured ones, and within 25% four times in five, though small ones can be far off."}, "notes": ["The gradients are for atoms at rest. Vzz is the tensor's principal value of largest size. A coupling is the size of eQVzz/h, for the isotope's tabulated quadrupole moment Q (Stone, IAEA, INDC(NDS)-0833, 2021).", "Spin–orbit coupling is left out, which can move the gradients at and beside In. In our tests it moved some heavy elements' by next to nothing, and Bi's in Bi₂Se₃ by over half."], "caution": "Some of these results are doubtful; see the notes after them.", "structure": {"cell": {"a": 5.407, "c": 6.909}, "sites": [["Ca", "2a", 0, 0, 0], ["Y", "2c", "1/3", "2/3", 0.25], ["In", "2d", "1/3", "2/3", 0.75]], "relaxed_in": "r²SCAN", "starting_structure": "a calculated one from the Open Quantum Materials Database"}, "values": {"sites": {"Ca": {"Vzz_1e21_V_per_m2": -0.23, "asymmetry": 0.0, "isotope": "43Ca", "quadrupole_coupling_size_MHz": 0.222, "highest_NQR_line_MHz": 0.048}, "Y": {"Vzz_1e21_V_per_m2": -0.1, "asymmetry": 0.0}, "In": {"Vzz_1e21_V_per_m2": 3.24, "asymmetry": 0.0, "Vzz_axis": "along c (towards a neighbouring Y)", "isotope": "115In", "quadrupole_coupling_size_MHz": 60.5, "highest_NQR_line_MHz": 10.1}}}, "ground_state": {"method": "r²SCAN", "program": "dft", "energy_above_hull_meV_per_atom": 0, "magnetic_order": "none"}, "notes_on_the_results": {"notes": ["By Löwdin's projections, In's p orbital along the axis of Vzz holds 0.93 electrons, and the two across it 0.99 each on average. These counts move charge from anions to cations, so they compare only between sites with like neighbours, and to about 0.03 electron. In our tests an imbalance of under 0.2 electron followed the gradient poorly.", "At Ca and Y, a coarser mesh of k-points may change the gradient by up to a quarter, or by 0.04 × 10²¹ V/m² where it is small."]}, "run_times": {"this_property": ["r²SCAN single point with electric field gradients (6 atoms, 2,700 k-points): 8 s on 16 vCPUs (AMD EPYC).", "r²SCAN single point with electric field gradients (6 atoms, 1,296 k-points): 12 s on 4 vCPUs (AMD EPYC).", "r²SCAN single point (6 atoms, 567 k-points): 14 s on 4 vCPUs (AMD EPYC).", "Together these used 3.9 vCPU-minutes."]}}